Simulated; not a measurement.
{"formula": "AgMo(SO4)2", "space_group": "C2/m", "property": "electronic permittivity and Born charges", "method": {"name": "HSE06 perturbation theory, with the ions held, on the structure from r²SCAN+U (U = 2.7 eV on Mo), in its magnetic order", "program": "dft", "known_error": "In our tests of HSE06 on 15 magnetic insulators, beside four in which it gave no value or didn't finish, the electronic permittivity was typically 6% from the measured one, and no crystal's mean error was much over 10%, except in two compounds of Eu, whose values were 20 and 51% too high, but no tested crystal had a moment on a 4d or 5d metal."}, "notes": ["The indices and the reflectance, at normal incidence, hold well below the gap and above the vibrations, and the polarisability is by Clausius and Mossotti's relation. A single permittivity is a mean over directions, and the single index and the reflectance follow from the mean electronic permittivity. The principal indices are listed lowest first, and the birefringence is their spread.", "Tensors have x along a and y in the plane of a and b, and a Born tensor is that of the atom at its site's listed position, with a row for each direction of the field. An element's sites are numbered in the structure's order.", "The structure's stability wasn't tested in HSE06.", "The remaining notes are on the crystal's structure and ground state.", "The gap in r²SCAN+U may be too narrow, but a U on Mo or W can also open a gap in a crystal that is really a metal.", "r²SCAN+U can choose the wrong magnetic order, or give one to a crystal that really has none."], "caution": "The crystal's structure or ground state is in some doubt; see the notes after the results.", "structure": {"cell": {"a": 8.202, "b": 5.314, "c": 7.383, "beta": 90.06}, "sites": [["Ag", "2a", 0, 0, 0], ["Mo", "2c", 0, 0, 0.5], ["S", "4i", 0.3588, 0, 0.7225], ["O", "4i", 0.2504, 0, 0.5619], ["O", "4i", 0.2762, 0, 0.8947], ["O", "8j", 0.0334, 0.2725, 0.2914]], "relaxed_in": "r²SCAN+U (U = 2.7 eV on Mo)", "starting_structure": "a calculated one from the Alexandria database"}, "values": {"electronic_permittivity": 2.94, "refractive_index": 1.71, "principal_refractive_indices": [1.686, 1.725, 1.733], "birefringence": 0.047, "reflectance_below_the_gap": 0.069, "electronic_polarisability_Å3_per_formula_unit": 15.1, "electronic_permittivity_tensor": [[2.96, 0, -0.05], [0, 3.0, 0], [-0.05, 0, 2.86]], "born_charges_e": [{"site": "Ag", "mean": 1.44, "tensor": [[1.43, 0, 0.03], [0, 1.2, 0], [-0.26, 0, 1.7]]}, {"site": "Mo", "mean": 3.6, "tensor": [[3.79, 0, -0.49], [0, 3.85, 0], [0.46, 0, 3.15]]}, {"site": "S", "mean": 4.2, "tensor": [[4.2, 0, 0.48], [0, 4.8, 0], [-0.34, 0, 3.58]]}, {"site": "O1", "mean": -1.68, "tensor": [[-2.59, 0, -1.21], [0, -0.94, 0], [-0.86, 0, -1.51]]}, {"site": "O2", "mean": -1.41, "tensor": [[-1.41, 0, 0.46], [0, -1.02, 0], [0.64, 0, -1.8]]}, {"site": "O3", "mean": -1.81, "tensor": [[-1.4, -1.01, 0.25], [-0.98, -2.69, 0.56], [0.23, 0.45, -1.35]]}]}, "ground_state": {"method": "r²SCAN+U", "program": "dft", "energy_above_hull_meV_per_atom": 0, "magnetic_order": "ferromagnetic", "kind_of_order_is_decided_in_this_method": false}, "notes_on_the_results": {"notes": ["The remaining notes are on the crystal's structure and ground state.", "The crystal's relaxation began in space group P-3m1 with 12 atoms in the primitive cell, and didn't keep that symmetry.", "The magnetic order is undecided, since an order that lay near or below parallel spins in rougher runs has no final run on this structure."]}, "run_times": {"this_property": ["HSE06 single point (12 atoms, 18 k-points, spin-polarised): 34 s on 16 vCPUs (Intel Xeon).", "HSE06 DFPT permittivity and Born charges with their ground state (12 atoms, 18 k-points, further k-points of its own for the field's response, spin-polarised): 4.5 min on 16 vCPUs (Intel Xeon).", "Together these used 81 vCPU-minutes."]}}